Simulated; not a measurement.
{"film": "amorphous Ga₂O₃", "defect": "one added H", "method": "Plane-wave PAW DFT in VASP 6.6.1, with the potentials In_d, Ga_d_GW, Zn, O and H, at 450 eV, in a periodic amorphous cell of about 72 metal atoms, made self-consistent at the one k-point (¼, ¼, ¼). Each run begins with a rough one in PBEsol, which in a charged cell gives a BRMIX warning, as it starts from neutral atoms. Every run is a single point at a structure that r²SCAN relaxed in our DFT code, in a cell that a learned potential had quenched. A defect's structure is a minimum from a search about one site. It needn't be the lowest there, nor its charge the stable one. The cell has one defect for about 100 O, and a uniform background cancels any charge. Its O are matched to the perfect film's by the least movement, which also names any vacant site, and a distance from the defect is from the nearest of that site and its H. r²SCAN and LAK are meta-GGAs, and HSE06 is a screened hybrid. A quadrupole coupling, as NMR sees it, is C_Q = eQV_zz/h, where V_zz is the largest principal value in size of the electric field gradient at the nucleus, with the atoms at rest and no spin. η is that tensor's asymmetry, from 0 to 1, and near 1 the sign of C_Q means little. Q is 2.85783 for ²H, −25.58 for ¹⁷O, 772 for ¹¹⁵In, 107 for ⁷¹Ga and 122 for ⁶⁷Zn, in mb (Pyykkö, Mol. Phys. 116, 1328, 2018), the last good to 8%. The cores are frozen, so their polarisation is left out. The atoms described are any H, any hydroxyl's O, the nearest metal to any H on metal and, where electrons are trapped, the nearby metal or pair of metals whose spheres gain most s electrons in r²SCAN. Beside an H, those must also match the metals that hold the electrons in our DFT code. If that leaves no O or no metal, the most changed one is added, which is that within 4 Å whose 1s level the defect moves most, up or down. In, Ga and Zn count as bonded to O within 2.65, 2.35 and 2.5 Å, and to H within 2.45, 2.2 and 2.25, and H to O within 1.3.", "film's_making": "The film is modelled by 8 cubic, periodic and stoichiometric cells of 180 atoms, with no surface and no hydrogen of their own. A learned potential cooled each from a melt, at 10 K/ps from 1,900 to 700 K, at no pressure. r²SCAN relaxed the cells to zero pressure, though a cube keeps a shear stress of about 1 GPa, and aged them: it put a vacancy (neutral, and +2) or a proton at each O, or a hydride beside each metal atom, relaxed, undid that and relaxed again, and kept any form that was over 0.04 eV lower with no O–O or metal–metal bond. A wider search can still find lower ones. A sputtered or ALD film isn't made so, and its structure may differ.", "known_errors": "Against PySCF's r²SCAN with all electrons in 11 small molecules, the gradients at In, Ga and Zn were on average 10 to 12% too small with the usual potentials, and 2 to 4% with semicore ones, which free the next s and p shells. With either they were about 4% too small at O, and 3% too large at H. In four cells of amorphous InGaZnO₄, semicore potentials raised In's by 10%, Ga's by 9% and Zn's by 4%. No value here is corrected for that. In five defects' cells with the usual potentials, a cutoff of 600 eV or four k-points moved an element's in r²SCAN by under 1% on average. No larger cell was tried, and no second code has repeated a film.", "lab_check": "Against seven measured couplings of Zn, Ga and O in crystalline oxides and hydroxides, r²SCAN's median miss was 20%, which misses our bar of 15%, LAK's 20% and HSE06's 18%. r²SCAN's were 20 to 26% too small at three Ga, 43% at the one Zn, and up to 17% too large at three O. With semicore potentials, which we tried afterwards, its median miss was 18%. We found none at In or H, or in a film.", "series": "Quadrupole couplings: added H atoms in amorphous Ga₂O₃", "cell": {"name": "cell 2, site 114", "atoms_with_no_defect": "Ga72 O108", "side_Å": 12.88, "film's_density_g/cm³": 5.26}, "charge": "−1", "hydrogen_is": "H on metal", "atoms_within_4_Å_of_the_defect_or_described_below,_by_their_numbers_in_this_cell,_xyz_in_Å": "H 180: 0.00 0.00 0.00; Ga 15: 0.89 0.62 1.21; Ga 63: -1.71 0.87 0.40; O 98: -0.60 -1.25 -1.97; O 76: -0.49 1.90 1.40; O 112: 1.81 -1.73 0.04; O 165: -1.89 1.11 -1.42; O 114: 0.58 -1.04 2.37; O 137: -2.21 -0.89 1.17; Ga 56: 0.68 -2.30 -1.29; O 171: 2.32 1.53 0.25; Ga 37: -0.60 0.36 -2.76; O 157: 0.65 1.71 -2.40; Ga 69: -1.19 -1.47 2.58; O 121: 1.50 1.29 2.92; Ga 34: 1.73 -2.58 1.76; Ga 46: -2.11 -2.41 -1.88; O 100: -3.39 -1.34 -1.05; O 111: -0.66 -3.57 -1.12; O 129: -3.26 1.52 1.29; Ga 42: 3.72 0.82 -0.73; O 142: 0.15 -3.64 1.54", "about_this_form": ["This form came from a search for H on metal, which usually isn't the lowest at this charge: in r²SCAN a hydroxyl beside a metal–metal bond is often lower."], "nuclei": [{"nucleus": "²H of atom 180", "is": "an H on metal", "neighbours_(and_how_many_O_each_metal_has)": "Ga at 1.62 Å (4 O), Ga at 1.96 Å (4 O); nearest O at 2.41 and 2.41 Å", "C_Q_MHz": {"r²SCAN": 0.051, "LAK": 0.054, "HSE06": 0.052}, "η": {"r²SCAN": 0.57, "LAK": 0.56, "HSE06": 0.6}}, {"nucleus": "¹⁷O of atom 112", "is": "the most changed O within 4 Å", "neighbours_(and_how_many_O_each_metal_has)": "Ga at 1.83 Å (4 O), Ga at 1.92 Å (6 O), Ga at 1.97 Å (5 O)", "from_the_defect_Å": 2.5, "in_the_perfect_film": "Ga at 1.85 Å (4 O), Ga at 2.00 Å (5 O), Ga at 2.01 Å (6 O)", "moved_from_there_Å": 0.49, "in_the_perfect_film_in_r²SCAN": {"C_Q_MHz": 3.81, "η": 1.0}, "C_Q_MHz": {"r²SCAN": -2.36, "LAK": -2.22, "HSE06": 2.45}, "η": {"r²SCAN": 0.99, "LAK": 0.98, "HSE06": 0.98}}, {"nucleus": "⁷¹Ga of atom 15", "is": "the nearest metal to an H on metal", "neighbours": "O at 1.89, 1.94, 1.95 and 2.05 Å; H at 1.62 Å; nearest metal Ga at 2.73 Å", "from_the_defect_Å": 1.62, "in_the_perfect_film": "O at 1.78, 1.95, 1.97, 2.00 and 2.06 Å; nearest metal Ga at 2.86 Å", "moved_from_there_Å": 0.34, "in_the_perfect_film_in_r²SCAN": {"C_Q_MHz": -12.2, "η": 0.14}, "C_Q_MHz": {"r²SCAN": -23.7, "LAK": -23.9, "HSE06": -24.4}, "η": {"r²SCAN": 0.15, "LAK": 0.14, "HSE06": 0.15}}], "other_atoms_within_4_Å": {"columns": "the atom (and its neighbours), its distance from the defect in Å, C_Q in MHz in the perfect film in r²SCAN, the same here in r²SCAN, LAK and HSE06, and η here in r²SCAN", "rows": ["Ga 63 (4 O and 1 H, was 4 O) 1.96 24.4 14.3 -14.5 -14.9 1.00", "O 98 (Ga3) 2.41 4.31 5.60 5.23 5.78 0.23", "O 76 (Ga3, was Ga2) 2.41 4.85 -3.99 -3.72 -4.15 0.76", "O 165 (Ga3) 2.61 6.96 7.05 6.69 7.20 0.39", "O 114 (Ga4) 2.65 -3.24 -2.88 -2.74 -2.99 0.96", "O 137 (Ga3) 2.65 5.11 5.37 5.14 5.49 0.12", "Ga 56 (4 O) 2.72 19.5 -22.1 -22.1 -23.1 0.22", "O 171 (Ga3) 2.79 6.82 7.05 6.67 7.23 0.28", "Ga 37 (5 O) 2.84 14.8 17.2 17.5 17.7 0.44", "O 157 (Ga3) 3.02 4.28 4.26 3.92 4.47 0.62", "Ga 69 (4 O) 3.20 12.8 17.1 17.1 17.7 0.35", "O 121 (Ga3) 3.53 6.02 5.35 5.10 5.47 0.56", "Ga 34 (6 O) 3.57 17.2 -13.5 -13.7 -13.9 0.49", "Ga 46 (5 O) 3.72 -10.1 -9.2 -9.2 -9.6 0.49", "O 100 (Ga3) 3.79 5.24 5.76 5.47 5.89 0.45", "O 111 (Ga3) 3.79 5.38 5.27 4.85 5.46 0.28", "O 129 (Ga3) 3.83 5.71 5.60 5.23 5.81 0.44", "Ga 42 (4 O) 3.88 16.1 16.6 16.8 17.1 0.58", "O 142 (Ga3) 3.96 4.91 4.80 4.51 4.98 0.66"]}, "run_times": ["r²SCAN ground state, with core levels and field gradients, in VASP, 2 runs (180 to 181 atoms): 546 to 594 s each on 16 vCPUs (AMD EPYC).", "LAK ground state, with core levels and field gradients, in VASP (181 atoms): 918 s on 16 vCPUs (AMD EPYC).", "HSE06 ground state, with core levels and field gradients, in VASP (181 atoms): 3,620 s on 16 vCPUs (AMD EPYC)."]}